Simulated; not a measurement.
{"material": "amorphous Hf₄₂Ti₂₄Si₁₉Al₁₅ oxide", "nominal_atomic_percent": {"Al": 5.13, "Hf": 14.36, "O": 65.81, "Si": 6.5, "Ti": 8.21}, "how_its_cells_were_made": "The learned potential PET-MAD-S 1.6 cooled 6 melts of about 99 atoms (starting temperature 3800 to 4200 K) at 83 to 93 K/ps, with its pressure corrected to DFT's, to 45% of their starting temperature, and then to 300 K in a few ps. VASP, in r²SCAN+rVV10 without spin, then relaxed each glass's atoms and volume at 0 K. Springs kept the hot anions from pairing. So fast a quench leaves more disorder than a real glass has, and the composition may really crystallise or unmix.", "cell": "Number 4 of 6. One cell's values scatter about the glass's.", "atoms_in_the_cell": {"Al": 4, "Hf": 15, "O": 66, "Si": 7, "Ti": 8}, "structure": {"method": "A learned potential's quench, last relaxed in r²SCAN+rVV10 by our DFT code.", "cubic_cell_side_angstrom": 10.718, "positions_angstrom": {"Al": [[10.44, 9.14, 8.74], [5.22, 10.36, 10.63], [4.52, 1.84, 8.8], [9.76, 3.13, 9.45]], "Hf": [[6.32, 4.39, 7.84], [3.13, 3.7, 6.41], [4.68, 7.08, 7.73], [0.17, 1.64, 4.68], [10.69, 3.49, 1.89], [4.25, 6.28, 4.49], [6.14, 1.45, 5.6], [4.66, 5.6, 0.48], [6.79, 10.1, 7.88], [1.15, 6.77, 6.78], [2.02, 4.1, 9.44], [7.28, 2.98, 10.65], [8.74, 8.93, 3.79], [8.04, 6.03, 1.32], [0.17, 6.68, 2.92]], "O": [[6.29, 3.27, 6.29], [0.77, 8.82, 6.39], [6.88, 10.45, 9.96], [10.7, 4.77, 9.58], [6.44, 9.99, 5.82], [6.69, 8.84, 3.41], [0.53, 2.56, 8.67], [8.88, 1.52, 9.84], [8.54, 6.51, 10.26], [1.89, 1.98, 6.44], [7.87, 1.06, 6.85], [4.08, 9.68, 9.5], [10.19, 3.29, 5.49], [2.76, 7.36, 7.74], [1.24, 2.83, 3.46], [2.69, 1.24, 8.8], [10.54, 7.4, 8.4], [1.54, 0.22, 4.12], [5.22, 5.68, 9.19], [9.57, 9.55, 10.25], [8.41, 5.05, 4.94], [8.29, 7.65, 5.22], [6.06, 8.4, 8.23], [4.5, 5.33, 6.51], [9.0, 9.68, 7.63], [0.26, 5.82, 4.85], [3.48, 2.19, 2.54], [3.62, 3.8, 0.22], [7.06, 6.09, 6.98], [4.14, 5.28, 2.53], [6.22, 7.04, 1.44], [4.14, 2.16, 5.3], [2.32, 7.31, 4.93], [0.87, 10.51, 8.53], [9.6, 5.14, 2.36], [4.88, 7.79, 5.82], [6.07, 2.8, 9.12], [5.36, 9.63, 1.4], [6.22, 6.08, 4.34], [3.79, 7.43, 0.54], [8.27, 4.09, 8.82], [9.21, 3.53, 0.46], [6.57, 4.61, 0.82], [4.66, 1.34, 10.58], [9.37, 10.62, 4.94], [5.32, 0.78, 7.61], [9.96, 5.47, 7.03], [3.4, 9.91, 5.24], [7.33, 1.64, 1.38], [4.4, 8.02, 3.28], [5.04, 0.31, 3.87], [2.35, 0.26, 0.7], [1.39, 4.99, 2.24], [1.34, 2.86, 0.48], [9.64, 1.98, 2.9], [8.62, 10.46, 2.18], [8.99, 7.52, 2.36], [3.77, 3.39, 8.28], [7.36, 1.56, 4.04], [2.26, 5.89, 10.17], [1.57, 8.56, 9.97], [2.92, 4.64, 4.61], [1.27, 7.43, 1.49], [10.55, 0.99, 6.75], [1.8, 4.83, 7.42], [0.09, 8.53, 3.8]], "Si": [[2.2, 7.36, 0.19], [7.44, 6.28, 5.39], [5.64, 8.33, 2.24], [9.87, 4.83, 5.55], [9.17, 0.18, 6.55], [8.17, 1.25, 2.72], [1.19, 1.31, 7.82]], "Ti": [[2.78, 4.04, 2.9], [3.08, 1.94, 0.8], [9.5, 5.88, 8.83], [2.41, 10.21, 9.77], [3.39, 0.88, 4.24], [5.15, 9.26, 4.75], [8.5, 0.03, 0.14], [1.61, 9.05, 4.88]]}}, "density": {"method": "The volume that VASP's r²SCAN+rVV10 gave after the learned potential's quench.", "known_error": "It was 4% from the measured density (root mean square) in 45 oxide glasses and dense films.", "g_per_cm3": 5.96}, "thermal_conductivity": {"method": "Calculated by the harmonic theory of Allen and Feldman, in r²SCAN+rVV10 without spin, by our plane-wave PAW DFT code. That relaxed the cell's atoms again at its volume, to 0.003 eV/Å, and found its force constants by perturbation theory, at 500 eV and Γ. They were interpolated to 4×4×4 wavevectors, with the long-ranged forces of the Born charges. A mode's diffusivity sums its couplings to the others by the heat flux, and we gave that sum's delta function a Gaussian's standard deviation of 1.3 meV, which is four spacings of the lower half of the modes. The modes have Bose–Einstein statistics, and the structure is frozen at every temperature. Anharmonicity, the long free paths of sound waves, any electrons' heat and a film's interfaces are left out.", "known_error": "It usually reads low, and it failed its check on films. For about 55 bulk oxide glasses at room temperature, it gave a median 0.8 of the measured value, and 0.65 to 1.1 for eight in ten. About a quarter of those were measured as diffusivities, which we multiplied by our own heat capacities. For 19 oxide and nitride films the median was 0.8 too, but that range was 0.5 to 1.6, and it predicted the changes between one laboratory's films no better than assuming none. In–Zn and In–Ga–Zn oxides read 0.45 to 0.75, and no oxide of Hf or Zr could be checked. Other temperatures are nearly unchecked, and the cold values can be much lower still, as Si₃N₄'s was at 100 K.", "cautions": ["Some of these results are doubtful; see the notes after them."], "at_300_k_w_per_m_k": 0.81, "along_x_y_and_z_at_300_k_w_per_m_k": [0.828, 0.811, 0.792], "by_temperature_w_per_m_k": {"100 K": 0.393, "150 K": 0.545, "200 K": 0.661, "250 K": 0.747, "300 K": 0.81, "400 K": 0.893, "500 K": 0.94, "600 K": 0.97}, "notes_on_the_results": {"cautions": ["In this cell, some interpolated modes away from Γ are imaginary, and are left out.", "In this cell, halving or doubling the Gaussian changes the value at 100 K by 12%."]}}, "dielectric_response": {"method": "Perturbation theory in r²SCAN+rVV10 by our DFT code, on a shifted 2×2×2 mesh, with the ions' part from the harmonic modes at Γ. One soft mode can dominate that part in a cell.", "known_error": "These weren't themselves checked against measurements. In 356 oxide cells both constants were a median 2% above those of a method in VASP, whose static constant erred by about 25% against measured oxides. That one was 1.6 to 1.8 times too high for five of nine films with much La or Zr, and only 0.4 to 0.6 of the four highest measured constants, those of Nb₂O₅, SrTa₂O₆, LaLuO₃ and a bismuth borate.", "electronic_dielectric_constant": 3.85, "static_dielectric_constant": 20.7, "mean_born_charges_e": {"Al": 3.16, "Hf": 4.97, "O": -2.24, "Si": 3.65, "Ti": 4.39}}, "run_times": ["r²SCAN+rVV10 relaxation, perturbation theory with a field and Allen–Feldman sums in our DFT code (100 atoms): 599 s on 16 vCPUs (AMD EPYC)."]}